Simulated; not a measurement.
{"formula": "Ga4B6O15", "space_group": "R3", "property": "band gap under pressure", "method": {"name": "r²SCAN, from cells of slightly less and more volume with the shape and atoms relaxed, at 0 K", "program": "dft", "known_error": "In our tests of r²SCAN on nine mostly stiff crystals without moments, the gap's dE/d ln V was on average 1.0 eV from the measured one and its dE/dP 7 meV per GPa, though a soft crystal's error per GPa can be many times that."}, "notes": ["The remaining notes are on the crystal's structure and ground state.", "The gap in r²SCAN is typically 20 to 30% too narrow, by our tests."], "caution": "Some of these results are doubtful; see the notes after them.", "values": {"gap_slope_with_pressure_meV_per_GPa": 74.2, "gap_slope_with_log_volume_eV": -6.49, "least_direct_gap_slope_with_log_volume_eV": null, "hydrostatic_bulk_modulus_GPa": 87.5}, "structure": {"cell": {"a": 11.854, "c": 6.572}, "sites": [["Ga", "3a", 0, 0, 0], ["Ga", "9b", 0.0283, 0.7707, 0.0593], ["B", "9b", 0.1832, 0.0448, 0.3174], ["B", "9b", 0.1953, 0.725, 0.3241], ["O", "9b", 0.0538, 0.1528, 0.1888], ["O", "9b", 0.0717, 0.6842, 0.2629], ["O", "9b", 0.1542, 0.1201, 0.8558], ["O", "9b", 0.1614, 0.0337, 0.5264], ["O", "9b", 0.1779, 0.7968, 0.9006]], "relaxed_in": "r²SCAN", "starting_structure": "a guess, made by putting other elements into another crystal's structure, and relaxing or resizing it with learned potentials"}, "ground_state": {"method": "r²SCAN", "program": "dft", "energy_above_hull_meV_per_atom": 29, "band_gap_eV": 5.41, "magnetic_order": "none"}, "notes_on_the_results": {"notes": ["With 2% less and more volume (steps of 0.02 in ln V), and the shape and atoms relaxed, the pressure changes by +1.80 and −1.70 GPa, which is a bulk modulus of 87.5 GPa. Each 1% of volume changes a by 0.48% and c by 0.05%.", "The r²SCAN gap changes by +128 meV when squeezed and by −131 meV when stretched, so dE/d ln V is −6.49 eV and dE/dP is 74.2 meV per GPa.", "The least direct gap changes by +120 meV when squeezed and by −137 meV when stretched. Those make no single slope. The squeezed side alone gives a dE/d ln V of −6.02 eV and the stretched side −6.87, and neither counts as a result."]}, "run_times": {"this_property": ["r²SCAN relaxation in a fixed cell, 5 runs (25 atoms, 175 k-points): from 18 s (3 steps) to 37 s (5 steps) on 16 vCPUs (AMD EPYC), summing to 2.0 min.", "r²SCAN single point with band energies, 3 runs (25 atoms, 32 k-points, bands at 28 k-points): 8 to 13 s each on 16 vCPUs (AMD EPYC), summing to 31 s.", "Together these used 41 vCPU-minutes."]}}